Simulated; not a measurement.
{"formula": "Ra2UO3N", "space_group": "Immm", "property": "refractive index and optical absorption", "method": {"name": "r²SCAN by independent particles, moved to HSE06's gap, without excitons, local fields, phonons or spin–orbit coupling", "program": "dft", "known_error": "We have no test on magnets, and in our tests on 54 other crystals with direct gaps over 1.2 eV, it missed the refractive index measured below the gap by 3% on average."}, "notes": ["Spin–orbit coupling, which is left out, splits a partly filled f shell, and may change the gap and this spectrum markedly.", "The onsets share the error of HSE06's gap. We have no test on such magnets, and in our tests on four magnetic dioxides of actinides HSE06 missed the measured gap by 0.3 eV on average.", "The remaining notes are on the crystal's structure and ground state.", "Nearly all the compounds of Ra from which the hull is built are copies of like elements' compounds, so a missing competing phase is likelier than usual.", "A partly filled 5f shell has several states in r²SCAN, and a calculation can end in one that is up to 0.1 eV per atom above the lowest, with another gap and another ranking of the magnetic orders.", "The ground state's moments on uranium are the spins alone, without the orbital moments that spin–orbit coupling brings. The real moments on uranium, and their order, may be quite different, or they may vanish.", "r²SCAN puts the filled 5f levels of uranium too high and the empty ones too low, so the real gap may be much wider than r²SCAN's, as it was by 1.5 to 2 eV in our tests of three dioxides.", "With spin–orbit coupling a gap in r²SCAN is usually too narrow, so it needn't be nearer the real one than the gap without.", "r²SCAN can choose the wrong magnetic order, or give one to a crystal that really has none."], "caution": "Some of these results are doubtful; see the notes after them.", "values": {"refractive_index_at_long_wavelengths": 2.1, "electronic_permittivity": 4.42, "refractive_index_at_589_nm": 2.15, "refractive_index_at_589_nm_by_polarisation": {"along a": 2.29, "along b": 2.07, "along c": 2.1}, "birefringence_at_long_wavelengths": 0.194, "birefringence_at_589_nm": 0.22, "abbe_number": 29, "onset_of_direct_absorption_at_1_per_μm_eV": 3.71, "onset_above_band_gap_eV": 0.56, "onset_of_direct_absorption_at_10_per_μm_eV": 4.99, "direct_absorption_at_589_nm_per_μm": 0, "efficiency_of_an_ideal_solar_cell_0.5_μm_thick_by_direct_absorption_percent": 0.7}, "structure": {"cell": {"a": 4.341, "b": 4.466, "c": 14.029}, "sites": [["Ra", "4i", 0, 0, 0.353], ["U", "2a", 0, 0, 0], ["O", "2d", 0.5, 0, 0.5], ["O", "4i", 0, 0, 0.1563], ["N", "2b", 0, 0.5, 0.5]], "relaxed_in": "r²SCAN", "starting_structure": "a guess, made by putting other elements into another crystal's structure, with its cell estimated from like compounds, by learned potentials and a fit to DFT's volumes"}, "ground_state": {"method": "r²SCAN", "program": "dft", "energy_above_hull_meV_per_atom": 0, "magnetic_order": "antiferromagnetic"}, "notes_on_the_results": {"notes": ["Every transition is moved up by 1.74 eV, which makes the least direct gap 3.18 eV, as in HSE06. The band gap in HSE06 is 3.15 eV, and without phonons nothing is absorbed between the two.", "The transition across r²SCAN's least direct gap is forbidden or nearly so: its Kane energy 2|p|²/m is under 0.01 eV. The first transition at that point whose mean Kane energy is 1 eV or more lies 1.88 eV higher.", "Direct absorption that is under 1 per μm, but can still matter in a thick piece, begins at the least direct gap of 3.18 eV.", "Some polarisation reaches 1 per μm at 3.54 eV, but from 3.99 to 4.18 eV none does, and only at 4.46 eV do they all. By axis, it is first reached at 4.19 eV along a, 4.43 eV along b and 3.68 eV along c. In between, the strongest absorption falls back to 0.50 per μm, at 3.62 eV.", "Up to 10 eV, the mean ε₂, smoothed by 0.1 eV, has peaks of 3.9 at 5.4 eV, 5.7 at 6.9 eV and 5.1 at 8.2 eV.", "Sunlight (AM1.5G) offers 1.2 mA/cm² above the band gap of 3.15 eV, of which a film 500 nm thick on a mirror, with no reflection at its front, absorbs 0.3. With only the radiative loss of a perfect absorber with that gap, a film's efficiency would be 0.7%. That is as uncertain as the absorption near the edge.", "The shift exceeds the gap that it corrects, so the strength of the absorption near the edge is uncertain. Where that absorption is strong, the index is uncertain too, even at long wavelengths. In a magnet one shift for all transitions is crude, and those within an ion's own shell, which colour many such crystals, are missing. With uranium, spin–orbit coupling could lower the edge by anything from almost nothing to about 1.2 eV, and no value from this spectrum is corrected for that. If p, d or f levels of uranium form a band edge, spin–orbit coupling mixes them, which can brighten a weak or forbidden transition, though not one that parity forbids, and can shrink the spread between polarisations. r²SCAN misplaces the f levels of uranium, so the transitions from or to them are unreliable.", "A weaker band lies below the main absorption, and the onset at 1 per μm may be either's."]}, "run_times": {"this_property": ["HSE06 single point with band energies, 2 runs (14 atoms, 32 k-points, bands at 3 k-points, spin-polarised): 7.1 to 7.3 min each on 32 vCPUs (Intel Xeon).", "PBEsol+U single point, 2 runs (14 atoms, 12 k-points, spin-polarised): 16 to 17 s each on 4 vCPUs (Intel Xeon).", "PBEsol+U search for the lowest filling of the orbitals (14 atoms, 12 k-points, spin-polarised, light settings): 13 s on 4 vCPUs (Intel Xeon).", "r²SCAN single point with independent-particle optics, 2 runs (14 atoms, 144 k-points, spin-polarised): 35 s (1 k-point for the optics, 64 empty bands) and 27 min (97 empty bands, k·p interpolation between the k-points) on 16 vCPUs (Intel Xeon).", "Together these used 15 vCPU-hours."]}}